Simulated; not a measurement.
{"formula": "CaAg2Ge", "space_group": "Cmc2_1", "property": "relaxed structure and formation energy", "method": {"name": "r²SCAN", "program": "dft", "known_error": "On alloys and other crystals with few anions or none in our tests, it missed measured formation enthalpies by 0.05 eV per atom and volumes by 1.5% on average. Its competing phases and elements may have used any of our builds. Put on one zero, their energies agreed within 0.13 meV per atom in nine of ten, but about one magnetic run in fifty ended in another state."}, "notes": ["A learned potential took the relaxation's first steps, and DFT finished it. No distortion of lower symmetry was looked for, except any that an order of spins or orbitals brings, so the crystal may be unstable against one.", "The hull is built from a list of measured and predicted phases of these elements, in the same method. Most of those were relaxed by a learned potential and then loosely by DFT, which in a few left the potential's cell as it was.", "In our tests the cohesive energies of 22 transition metals missed by 0.4 eV per atom on average, and a compound carries its elements' errors in proportion.", "The states at the Fermi level are averaged over about 0.1 eV.", "A label such as Ag1 counts that element's sites, in the structure's order.", "The formation energy is relative to fcc Ca, fcc Ag and diamond Ge.", "Our list of phases has no other structure of this formula, so none was compared."], "values": {"formation_energy_eV_per_atom": -0.313, "energy_above_hull_meV_per_atom": 86, "cohesive_energy_eV_per_atom": 3.24, "band_gap_eV": 0.0, "states_at_fermi_level_per_eV_per_atom": 0.34, "unenhanced_sommerfeld_coefficient_mJ_per_K2_per_mol_of_atoms": 0.79, "density_g_per_cm3": 6.61, "volume_Å3_per_atom": 20.62, "magnetic_order": "none", "dimensions_of_bonding": 3, "is_polar": true, "nearest_neighbours_Å": {"Ag–Ge": 2.66, "Ca–Ag": 3.04}, "neighbours": {"Ca": "9 Ag at 3.04 to 3.60 Å and 5 Ge (2 at 3.11, 1 at 3.19 and 2 at 3.55 Å)", "Ag1": "3 Ge (2 at 2.72 and 1 at 2.74 Å), 3 Ag (2 at 2.85 and 1 at 2.86 Å) and 4 Ca (1 at 3.04, 2 at 3.09 and 1 at 3.60 Å)", "Ag2": "2 Ge at 2.66 and 2.70 Å, 3 Ag (2 at 2.85 and 1 at 2.86 Å) and 5 Ca (2 at 3.25, 2 at 3.28 and 1 at 3.34 Å)", "Ge": "5 Ag at 2.66 to 2.74 Å and 5 Ca (2 at 3.11, 1 at 3.19 and 2 at 3.55 Å)"}, "shortest_distances_of_other_pairs_Å": {"Ca–Ca": 3.97}, "lowest_mixture_of_other_formulas": [{"formula": "CaAgGe", "space_group": "Pnma", "share_of_atoms": 0.75, "formation_energy_eV_per_atom": -0.531, "structure_is_from": "the Materials Project"}, {"formula": "Ag", "share_of_atoms": 0.25}], "energy_above_that_mixture_meV_per_atom": 86}, "structure": {"cell": {"a": 4.539, "b": 10.232, "c": 7.103}, "sites": [["Ca", "4a", 0, 0.0864, 0], ["Ag", "4a", 0, 0.2101, 0.4745], ["Ag", "4a", 0, 0.3916, 0.1687], ["Ge", "4a", 0, 0.3626, 0.7912]], "relaxed_in": "r²SCAN", "before_relaxation": {"source": "a calculated one from the Alexandria database", "space_group": "Cmc2_1", "cell": {"a": 4.599, "b": 10.317, "c": 7.155}, "sites": [["Ca", "4a", 0, 0.0874, 0], ["Ag", "4a", 0, 0.209, 0.4736], ["Ag", "4a", 0, 0.3928, 0.1696], ["Ge", "4a", 0, 0.362, 0.7913]]}}, "notes_on_the_results": {"notes": ["No lower state came from starting with parallel spins."]}, "run_times": {"relaxation_and_ground_state": ["The learned potential PET-MAD, first guess at the structure, which DFT may not use (8 atoms): 9 s on 4 vCPUs (Intel Xeon).", "r²SCAN single point, 5 runs (8 atoms): from 17 s (192 k-points, light settings) to 46 s (576 k-points) on 4 vCPUs (Intel Xeon), summing to 2.5 min.", "r²SCAN relaxation (8 atoms, 240 k-points, 5 steps): 12 s on 16 vCPUs (AMD EPYC).", "r²SCAN single point with band energies (8 atoms, 300 k-points, bands at 244 k-points): 16 s on 16 vCPUs (AMD EPYC).", "Together these used 18 vCPU-minutes."]}}